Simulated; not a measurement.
{"formula": "RbLiMn2Cl6", "space_group": "C2/c", "property": "electric field gradients and quadrupole couplings", "method": {"name": "r²SCAN+U+rVV10 (U = 1.7 eV on Mn)", "program": "dft", "known_error": "In our tests on 74 crystals, none a known magnet or with a U, 83 quadrupole couplings lay typically 10% from the measured ones, but small ones can be far off, and in four salts with nearly degenerate d orbitals Fe's Mössbauer splittings were mostly 1.6 to 3 times too large."}, "notes": ["The gradients are for atoms at rest. Vzz is the tensor's principal value of largest size. A coupling is the size of eQVzz/h, for the isotope's tabulated quadrupole moment Q (Stone, IAEA, INDC(NDS)-0833, 2021). A site's number counts its element's sites in the structure's order.", "The gradients are those of the magnetic state, whose order, uneven filling of the orbitals or slight distortion can give a site a gradient or an asymmetry that the structure's symmetry forbids. Where it makes a site's atoms differ, the largest is given. An NQR line leaves out the hyperfine field of that order, which would split it.", "The remaining notes are on the crystal's structure and ground state.", "In our tests on five chlorides and bromides, the gap in r²SCAN with a U was up to 1.5 eV too narrow.", "r²SCAN+U+rVV10 can choose the wrong magnetic order, or give one to a crystal that really has none."], "caution": "Some of these results are doubtful; see the notes after them.", "structure": {"cell": {"a": 13.355, "b": 11.948, "c": 7.617, "beta": 112.62}, "sites": [["Rb", "4e", 0, 0.1653, 0.25], ["Li", "4e", 0, 0.8233, 0.25], ["Mn", "8f", 0.1882, 0.4359, 0.1869], ["Cl", "8f", 0.1208, 0.2743, 0.0074], ["Cl", "8f", 0.1207, 0.0579, 0.6708], ["Cl", "8f", 0.1335, 0.4137, 0.4566]], "relaxed_in": "r²SCAN+U+rVV10 (U = 1.7 eV on Mn)", "starting_structure": "a calculated one from the Alexandria database"}, "values": {"sites": {"Rb": {"Vzz_1e21_V_per_m2": -3.21, "asymmetry": 1.0, "isotope": "87Rb", "quadrupole_coupling_size_MHz": 10.4, "highest_NQR_line_MHz": 5.99}, "Li": {"Vzz_1e21_V_per_m2": -0.048, "asymmetry": 0.95, "isotope": "7Li", "quadrupole_coupling_size_MHz": 0.047, "highest_NQR_line_MHz": 0.027}, "Mn": {"Vzz_1e21_V_per_m2": 2.71, "asymmetry": 0.87, "isotope": "55Mn", "quadrupole_coupling_size_MHz": 21.6, "highest_NQR_line_MHz": 5.84}, "Cl1": {"Vzz_1e21_V_per_m2": 8.72, "asymmetry": 0.2, "Vzz_axis": "towards a neighbouring Mn", "isotope": "35Cl", "quadrupole_coupling_size_MHz": 17.2, "highest_NQR_line_MHz": 8.68}, "Cl2": {"Vzz_1e21_V_per_m2": 7.42, "asymmetry": 0.11, "Vzz_axis": "towards a neighbouring Mn", "isotope": "35Cl", "quadrupole_coupling_size_MHz": 14.7, "highest_NQR_line_MHz": 7.34}, "Cl3": {"Vzz_1e21_V_per_m2": 8.01, "asymmetry": 0.88, "Vzz_axis": "at 35° to its shortest bond (to Mn)", "isotope": "35Cl", "quadrupole_coupling_size_MHz": 15.8, "highest_NQR_line_MHz": 8.88}}}, "ground_state": {"method": "r²SCAN+U+rVV10", "program": "dft", "energy_above_hull_meV_per_atom": 100, "magnetic_order": "antiferromagnetic"}, "notes_on_the_results": {"notes": ["By Löwdin's projections, Cl1's p orbital along the axis of Vzz holds 1.83 electrons, and the two across it 1.95 each on average; Cl2's p orbital along the axis of Vzz holds 1.84 electrons, and the two across it 1.94 each on average; Cl3's p orbital along the axis of Vzz holds 1.82 electrons, and the two across it 1.92 each on average. These counts move charge from anions to cations, so they compare only between sites with like neighbours, and to about 0.03 electron. In our tests an imbalance of under 0.2 electron followed the gradient poorly.", "Where the asymmetry is near 1, Vzz's sign and axis say little.", "The remaining notes are on the crystal's structure and ground state.", "The crystal's relaxation moved far from the starting structure."]}, "run_times": {"this_property": ["r²SCAN+U+rVV10 single point with electric field gradients (20 atoms, 75 k-points, spin-polarised): 1.9 min on 16 vCPUs (Intel Xeon).", "r²SCAN+U+rVV10 single point (20 atoms, 75 k-points, spin-polarised): 62 s on 16 vCPUs (Intel Xeon).", "Together these used 47 vCPU-minutes."]}}